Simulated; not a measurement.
{"formula": "Rb3Mn2Br4Cl3", "space_group": "Immm", "property": "band gap", "method": {"name": "HSE06, without phonons or spin–orbit coupling", "program": "dft"}, "notes": ["Whether the gap is direct is judged in the zone of the magnetic cell, which is twice as large as the crystal's primitive cell and folds its bands.", "Excitations within a partly filled d shell can absorb light far below this gap.", "The remaining notes are on the crystal's structure and ground state.", "r²SCAN+U+rVV10 can choose the wrong magnetic order, or give one to a crystal that really has none."], "values": {"band_gap_eV": 4.94, "gap_type": "indirect", "least_direct_gap_eV": 5.15, "sizes_of_the_largest_moments_within_atomic_spheres_μB": {"Mn": 4.46}}, "structure": {"cell": {"a": 5.041, "b": 5.319, "c": 26.889}, "sites": [["Rb", "2a", 0, 0, 0], ["Rb", "4i", 0, 0, 0.1796], ["Mn", "4i", 0, 0, 0.4048], ["Br", "4i", 0, 0, 0.3058], ["Br", "4j", 0.5, 0, 0.0912], ["Cl", "2c", 0.5, 0.5, 0], ["Cl", "4j", 0.5, 0, 0.4069]], "relaxed_in": "r²SCAN+U+rVV10 (U = 1.7 eV on Mn)", "starting_structure": "a calculated one from the Alexandria database"}, "ground_state": {"method": "r²SCAN+U+rVV10", "program": "dft", "energy_above_hull_meV_per_atom": 10, "band_gap_eV": 4.3, "magnetic_order": "antiferromagnetic"}, "notes_on_the_results": {"on_the_method": {"known_error": "We have no test on such salts of divalent manganese, and in our tests on ten ionic halides without moments, to which it gave 4 to 6 eV, HSE06 was 1.1 to 2.6 eV narrower than the measured band gap."}}, "run_times": {"this_property": ["HSE06 single point with band energies (24 atoms, 10 k-points, bands at 7 k-points, spin-polarised): 60 s on 32 vCPUs (Intel Xeon)."]}}